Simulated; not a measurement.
{"material": "amorphous SiO₂/largely crystalline HfO₂ with an oxide layer of 50% Be and 50% Zr", "family": "dipole layers between amorphous silica and largely crystalline hafnia", "design": {"dopant": "Zr", "codopant": "Be", "share": 50}, "added_cations_1e14_per_cm2": {"Be": 3.63, "Zr": 3.63}, "method": "Learned potentials made this structure. NEP89 quenched the two films, and PET-MAD relaxed them, and then, with every mass set to 25 u, melted the middle of the stack at 5000 K, held it at 3200 K for 4.5 ps, cooled it to 1400 K in 9 ps and then to 100 K, and relaxed it. r²SCAN at 500 eV (PAW, Γ point, dipole correction) then relaxed it for up to 12 steps, towards 0.12 eV/Å. Atoms tagged 0 stayed where the potentials put them, and those tagged 2 moved as one body. The undoped stacks' and crystalline oxides' values were calculated beforehand in the DFT code, with the same PAW files. A threshold shift is the vacuum step of a blank, which is the same stack with a layer of HfO₂, less this stack's.", "check_against_measurements": "This method missed its check: for six elements, differences between mean shifts were 0.32 V off, where 0.25 was allowed and predicting no change gives 0.44. That supports a large change's direction, and not its size. The other quantities are unchecked. No measured shift was compared for Be. No measured shift was compared for Zr.", "limits": "There is no silicon channel, gate metal or fixed charge, and the layer was put at the interface by hand. The potentials have no explicit long-range electrostatics. PET-MAD's energies favour large dipoles more than r²SCAN's do, so it probably exaggerates differences between layers. The slab's free faces can set its gap. The melt's height is fixed by an assumed volume for each oxide, which the added thickness mostly repeats.", "note": "This is one small glass. Its step scatters from glass to glass by 0.6 to 1.2 V, depending on the layer, so only the mean of many is a prediction. A state's shares are as the DFT code divides it among the atoms, and another division would give other shares.", "zero_of_the_shifts": "The blank only adds HfO₂ to HfO₂, which should shift nothing, yet its vacuum step lies 0.26 ± 0.05 V from that of the stack with no layer, for an unknown cause. So the zero of these shifts is unsure by about that much, and those from the blank were mostly more negative than the measured ones.", "threshold_shift_of_all_cells_V": {"mean": 0.034, "standard_error": 0.067, "cells": 128, "mean_from_the_stack_with_no_layer": 0.299}, "r2SCAN": {"vacuum_step_hafnia_less_silica_eV": -3.104, "slab_gap_eV": 2.844, "highest_filled_state_shares": {"Si": 0.02, "O": 0.93, "Hf": 0.0, "Zr": 0.0, "Be": 0.04}, "lowest_empty_state_shares": {"Si": 0.0, "O": 0.4, "Hf": 0.59, "Zr": 0.0, "Be": 0.0}, "threshold_shift_V": 1.596, "largest_force_left_eV_per_angstrom": 0.065, "dopants": {"Be": {"effective_coordination_number": 3.0, "oxygen_bond_angstrom": 1.564, "share_of_its_oxygens_on_Si": 0.62, "share_of_its_oxygens_on_Hf": 0.38}, "Zr": {"effective_coordination_number": 4.45, "oxygen_bond_angstrom": 2.041, "share_of_its_oxygens_on_Si": 0.56, "share_of_its_oxygens_on_Hf": 0.39}}, "Si_O_Si_bridges": 39, "oxygens_on_one_Si": 18, "O_O_bonds": 0}, "structure_from_the_learned_potentials": {"cell_angstrom": [10.5, 10.5, 29.0], "elements": "Si O O O O O O Si O Si O O Si O Si Si O O O O O O O Si O Si Si Si O Si O O Si O Si O O O Si Si O O O O O O Si Si O O O O O O Si Si O O O O O Si Si O O O O Si O Si O Si O Hf Hf O Hf Hf Hf O O Hf Hf O O Hf Hf O Hf O O O O O O O Hf O Hf Hf O O O Hf O O O O O O Hf O O Hf O O O Hf O O O Hf O O O Hf O Hf O O O O O O O Hf Hf O Hf Hf O O O O O O Zr Be Zr O O O O O O O Zr O O Be Be O Be Zr", "tags": "00010101010100010110011010101001110000010110100111100011001011001011111012222121222122121121212221111221221122111111122222211221112121211221211111111111111111111111", "positions_angstrom": [[4.192, 7.309, 6.564], [10.113, 2.678, 7.24], [5.676, 0.878, 5.442], [5.72, 4.158, 11.743], [7.445, 2.252, 6.948], [3.944, 8.709, 12.517], [2.158, 2.069, 6.719], [5.471, 8.402, 12.004], [2.629, 6.923, 6.337], [3.456, 3.032, 14.854], [1.363, 6.406, 8.665], [2.225, 7.197, 13.939], [7.486, 5.762, 8.899], [6.693, 7.176, 8.786], [5.198, 10.013, 6.261], [8.599, 0.277, 10.067], [8.448, 8.192, 6.698], [7.529, 5.414, 10.465], [1.732, 9.901, 12.433], [10.499, 6.681, 6.297], [5.989, 3.708, 5.574], [3.567, 2.955, 10.774], [2.376, 8.366, 10.237], [3.377, 1.341, 7.514], [0.369, 1.9, 16.106], [1.363, 6.176, 7.037], [0.59, 0.495, 11.997], [5.959, 2.256, 6.324], [6.969, 0.823, 15.848], [1.162, 3.162, 7.4], [6.44, 9.789, 7.282], [7.75, 5.185, 13.065], [2.368, 6.765, 10.035], [9.9, 10.473, 10.989], [8.837, 1.728, 7.545], [5.156, 6.067, 6.205], [8.263, 9.516, 9.101], [6.666, 4.734, 7.944], [5.213, 7.354, 9.402], [9.139, 5.195, 13.906], [4.788, 8.552, 5.658], [5.25, 1.487, 12.178], [4.073, 6.316, 10.074], [4.737, 2.256, 7.424], [7.294, 0.58, 10.924], [1.644, 3.34, 8.956], [6.424, 5.077, 6.35], [6.618, 0.627, 12.359], [6.374, 9.543, 12.73], [4.617, 2.765, 16.014], [10.375, 1.0, 13.377], [8.926, 6.031, 8.215], [8.643, 1.626, 9.152], [3.774, 10.405, 6.93], [4.637, 2.984, 11.979], [6.704, 5.425, 11.871], [4.245, 7.67, 8.162], [7.83, 5.786, 5.85], [5.441, 8.61, 10.408], [1.404, 4.589, 6.714], [10.397, 5.972, 13.372], [1.738, 1.019, 15.974], [8.938, 6.659, 6.705], [8.978, 0.225, 6.933], [4.883, 9.946, 15.062], [2.813, 1.052, 9.012], [1.731, 6.11, 11.362], [2.31, 2.266, 10.009], [1.314, 1.698, 11.151], [6.21, 9.895, 15.98], [6.008, 6.868, 12.236], [8.029, 9.513, 7.49], [6.009, 6.926, 17.677], [9.41, 1.381, 23.131], [4.162, 9.214, 22.03], [0.663, 7.775, 23.554], [5.911, 1.379, 23.132], [0.513, 2.851, 18.068], [9.41, 6.63, 23.13], [4.206, 6.782, 19.664], [2.412, 8.098, 21.738], [7.66, 9.217, 22.033], [2.411, 6.627, 23.127], [4.16, 4.209, 19.847], [0.658, 5.334, 23.497], [0.661, 3.964, 22.028], [9.396, 5.599, 19.426], [7.656, 5.337, 23.504], [2.365, 0.191, 19.415], [2.366, 9.159, 18.075], [7.662, 2.529, 23.557], [0.705, 1.472, 19.505], [5.911, 2.85, 21.742], [2.422, 1.362, 17.484], [7.662, 7.778, 23.558], [4.16, 7.775, 23.556], [7.659, 3.967, 22.031], [2.324, 3.916, 18.028], [7.67, 8.255, 18.037], [5.864, 0.389, 19.428], [7.555, 9.485, 19.721], [2.411, 2.847, 21.736], [4.159, 2.526, 23.556], [4.124, 8.084, 18.071], [7.656, 0.088, 23.506], [9.399, 0.128, 21.546], [4.035, 1.486, 19.536], [5.937, 1.855, 17.922], [0.663, 2.526, 23.555], [2.406, 0.123, 21.545], [2.406, 5.443, 19.421], [7.662, 6.796, 19.641], [9.44, 4.211, 17.932], [4.131, 2.936, 18.142], [5.832, 4.402, 17.948], [3.684, 7.962, 15.997], [4.831, 5.574, 15.351], [0.661, 9.214, 22.029], [9.41, 8.102, 21.742], [5.906, 0.127, 21.546], [0.658, 0.085, 23.499], [4.161, 3.965, 22.029], [2.407, 5.373, 21.544], [7.591, 1.483, 19.784], [2.446, 4.2, 15.312], [5.911, 6.627, 23.13], [5.905, 5.376, 21.544], [5.919, 5.72, 19.502], [0.627, 9.486, 19.904], [0.618, 4.237, 19.882], [4.161, 0.084, 23.501], [9.144, 6.871, 17.674], [5.912, 8.1, 21.742], [4.222, 9.466, 19.82], [9.398, 5.377, 21.545], [7.69, 2.948, 18.296], [9.382, 0.3, 19.436], [9.41, 2.851, 21.742], [2.411, 1.378, 23.129], [0.617, 8.118, 17.947], [4.16, 5.333, 23.5], [5.708, 9.646, 17.667], [7.666, 4.255, 19.877], [0.661, 6.734, 19.387], [8.592, 5.845, 15.356], [1.605, 9.96, 15.615], [2.655, 6.177, 15.61], [2.657, 9.01, 11.536], [9.068, 1.813, 14.6], [3.979, 3.372, 13.397], [7.263, 3.344, 16.181], [7.3, 8.694, 16.044], [0.658, 6.912, 16.271], [2.744, 6.519, 17.726], [2.691, 1.589, 14.792], [9.49, 9.377, 17.932], [6.48, 5.336, 16.149], [9.461, 3.63, 14.205], [9.226, 1.696, 17.958], [1.246, 6.398, 12.761], [9.683, 6.454, 16.26], [7.596, 1.39, 13.379], [6.17, 2.147, 16.198], [3.096, 9.115, 14.436]]}, "structure_after_r2SCAN": {"cell_angstrom": [10.5, 10.5, 29.0], "elements": "Si O O O O O O Si O Si O O Si O Si Si O O O O O O O Si O Si Si Si O Si O O Si O Si O O O Si Si O O O O O O Si Si O O O O O O Si Si O O O O O Si Si O O O O Si O Si O Si O Hf Hf O Hf Hf Hf O O Hf Hf O O Hf Hf O Hf O O O O O O O Hf O Hf Hf O O O Hf O O O O O O Hf O O Hf O O O Hf O O O Hf O O O Hf O Hf O O O O O O O Hf Hf O Hf Hf O O O O O O Zr Be Zr O O O O O O O Zr O O Be Be O Be Zr", "tags": "00010101010100010110011010101001110000010110100111100011001011001011111012222121222122121121212221111221221122111111122222211221112121211221211111111111111111111111", "positions_angstrom": [[4.192, 7.309, 6.564], [10.113, 2.678, 7.24], [5.676, 0.878, 5.442], [5.597, 4.138, 11.727], [7.445, 2.252, 6.948], [3.856, 8.566, 12.495], [2.158, 2.069, 6.719], [5.407, 8.34, 12.013], [2.629, 6.923, 6.337], [3.242, 2.865, 14.778], [1.363, 6.406, 8.665], [1.992, 7.04, 13.87], [7.486, 5.762, 8.899], [6.693, 7.176, 8.786], [5.198, 10.013, 6.261], [8.614, 0.268, 10.053], [8.448, 8.192, 6.698], [7.475, 5.387, 10.461], [1.691, 9.835, 12.427], [10.499, 6.681, 6.297], [5.989, 3.708, 5.574], [3.522, 2.952, 10.744], [2.338, 8.346, 10.211], [3.377, 1.341, 7.514], [0.171, 1.673, 16.093], [1.363, 6.176, 7.037], [0.577, 0.451, 11.953], [5.959, 2.256, 6.324], [6.65, 0.547, 15.865], [1.162, 3.162, 7.4], [6.44, 9.789, 7.282], [7.623, 4.98, 13.017], [2.35, 6.746, 10.017], [9.941, 10.416, 10.918], [8.837, 1.728, 7.545], [5.156, 6.067, 6.205], [8.263, 9.516, 9.101], [6.666, 4.734, 7.944], [5.213, 7.354, 9.402], [8.984, 5.069, 13.865], [4.788, 8.552, 5.658], [5.212, 1.441, 12.091], [4.068, 6.323, 10.087], [4.737, 2.256, 7.424], [7.368, 0.535, 11.002], [1.644, 3.34, 8.956], [6.424, 5.077, 6.35], [6.555, 0.571, 12.357], [6.258, 9.51, 12.76], [4.359, 2.543, 15.958], [10.304, 0.946, 13.307], [8.926, 6.031, 8.215], [8.643, 1.626, 9.152], [3.774, 10.405, 6.93], [4.57, 2.927, 11.946], [6.615, 5.367, 11.836], [4.245, 7.67, 8.162], [7.83, 5.786, 5.85], [5.432, 8.598, 10.429], [1.404, 4.589, 6.714], [10.216, 5.865, 13.292], [1.553, 0.814, 15.896], [8.938, 6.659, 6.705], [8.978, 0.225, 6.933], [4.591, 9.708, 15.034], [2.813, 1.052, 9.012], [1.67, 6.066, 11.314], [2.284, 2.25, 9.991], [1.317, 1.665, 11.155], [5.908, 9.628, 15.955], [5.984, 6.824, 12.261], [8.029, 9.513, 7.49], [5.676, 6.646, 17.65], [9.061, 1.04, 23.061], [3.813, 8.873, 21.96], [0.315, 7.434, 23.485], [5.562, 1.038, 23.062], [0.179, 2.592, 18.039], [9.061, 6.289, 23.06], [3.85, 6.456, 19.607], [2.063, 7.757, 21.668], [7.311, 8.876, 21.963], [2.063, 6.286, 23.057], [3.829, 3.884, 19.78], [0.309, 4.994, 23.427], [0.312, 3.623, 21.959], [9.048, 5.294, 19.373], [7.307, 4.996, 23.434], [2.068, -0.11, 19.344], [2.025, 8.874, 18.006], [7.313, 2.188, 23.487], [0.404, 1.14, 19.407], [5.563, 2.509, 21.672], [2.25, 1.07, 17.408], [7.314, 7.438, 23.488], [3.812, 7.435, 23.486], [7.311, 3.626, 21.962], [1.994, 3.624, 17.96], [7.341, 7.958, 17.998], [5.527, 0.092, 19.369], [7.217, 9.163, 19.678], [2.062, 2.506, 21.666], [3.81, 2.185, 23.486], [3.794, 7.783, 18.001], [7.307, -0.253, 23.436], [9.05, -0.213, 21.476], [3.712, 1.179, 19.513], [5.598, 1.573, 17.897], [0.315, 2.185, 23.485], [2.058, -0.218, 21.475], [2.086, 5.136, 19.348], [7.326, 6.474, 19.596], [9.107, 3.932, 17.868], [3.81, 2.619, 18.073], [5.513, 4.124, 17.872], [3.404, 7.708, 15.962], [4.576, 5.355, 15.289], [0.313, 8.873, 21.959], [9.061, 7.761, 21.672], [5.558, -0.214, 21.476], [0.309, -0.256, 23.429], [3.812, 3.624, 21.959], [2.059, 5.032, 21.474], [7.279, 1.158, 19.703], [2.212, 4.02, 15.228], [5.562, 6.286, 23.061], [5.556, 5.035, 21.474], [5.573, 5.406, 19.434], [0.291, 9.153, 19.841], [0.272, 3.895, 19.824], [3.813, -0.256, 23.431], [8.839, 6.592, 17.656], [5.563, 7.76, 21.672], [3.882, 9.142, 19.759], [9.05, 5.036, 21.475], [7.361, 2.638, 18.212], [9.06, 0.001, 19.359], [9.062, 2.511, 21.672], [2.062, 1.037, 23.059], [0.291, 7.826, 17.956], [3.812, 4.993, 23.43], [5.372, 9.366, 17.628], [7.324, 3.924, 19.812], [0.332, 6.398, 19.36], [8.343, 5.666, 15.299], [1.395, 9.774, 15.505], [2.33, 5.989, 15.54], [2.617, 8.958, 11.507], [9.014, 1.711, 14.551], [3.873, 3.212, 13.37], [6.981, 3.08, 16.124], [6.958, 8.39, 16.021], [0.35, 6.708, 16.215], [2.389, 6.241, 17.672], [2.443, 1.445, 14.702], [9.158, 9.094, 17.877], [6.201, 5.087, 16.079], [9.395, 3.542, 14.241], [8.925, 1.413, 17.892], [1.07, 6.292, 12.667], [9.387, 6.251, 16.232], [7.447, 1.319, 13.47], [5.885, 1.895, 16.088], [2.861, 8.91, 14.341]]}, "run_times": ["melt and quench of 2 cells with the learned potential PET-MAD, 64 runs (164 atoms): 2,131 to 5,766 s each on 4 vCPUs (AMD EPYC, Intel Xeon).", "r²SCAN relaxation, 128 runs (164 atoms): 101 to 643 s each on 16 vCPUs (AMD EPYC, Intel Xeon).", "HSE06 single point, 4 runs (164 atoms): 531 to 794 s each on 16 vCPUs (AMD EPYC, Intel Xeon)."]}